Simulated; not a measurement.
{"material": "amorphous Sb₄₂Te₅₈", "family": "selector and phase-change alloys", "design": {"base": "Sb", "second": "Te", "second_percent": 58, "third": null, "third_percent": 0, "fourth": null, "fourth_percent": 0}, "nominal_atomic_percent": {"Sb": 42.0, "Te": 58.0}, "method": "One cell of this glass, which learned potentials quenched from the melt and DFT then relaxed. One cell's values scatter about the glass's. The melts were cooled under a load, which was chosen to bring six trial glasses near their measured densities. So fast a quench leaves more disorder than a real glass has, and the composition may really crystallise or unmix. VASP then calculated the cells in r²SCAN+rVV10 at one k-point, without spin. A cell counts as relaxed if no force is over 0.15 eV/Å. A learned potential proposes how the ions follow a strain or a field, and directions in which it slides are pinned. That can leave one cell's modulus a fifth too high. The moduli are Voigt's averages, an upper bound. Neighbours are counted within 0.4 Å of the sum of their covalent radii but not across four-membered rings, and their means are over the atoms. The mean bond length averages each kind of bond's median. The formation energy is from the elements' crystals and molecules, whose runs had their own cutoff and k-meshes, with no correction. The electrons' responses are plain r²SCAN's. The spectrum is of independent electrons on a finer mesh, with the empty bands raised by HSE06's shift. Tauc's line is fitted where α is 100,000 to 400,000 per cm. The index is at 1550 nm, from that spectrum alone. The index leaves out the defects' absorption, below the Tauc gap or under 0.25 eV in r²SCAN. A nearly gapless cell's index can be a fifth from the others'.", "check_against_measurements": {"summary": "Against measurements on chalcogenide films and glasses, this method's mean error, and its root-mean-square error in a change, were: density 3% low and 4% (32 cases, and 1 with no value); Young's modulus 14% low and 20% (32 cases); index 7% high and 11% (18 cases); dielectric constant κ 4% high and 24% (8 cases, and 2 with no value); Tauc gap 22% low and 29% (27 cases). Over amorphous materials of all sorts, they were 1% high and 2% for 50 bond lengths, and 1% high and 13% for 53 coordination numbers. Between like materials the Tauc gap did no better than predicting no change. There were too few cases to judge dielectric constant κ. No formation energy or thermal conductivity was compared.", "properties": {"density": {"bar": "met", "least_change_taken_as_resolved": "10%"}, "Young's modulus": {"bar": "missed, with an error in a change of 20%, against a bar of 13% and 44% for predicting no change", "least_change_taken_as_resolved": "22%"}, "refractive index": {"bar": "missed, with an error in a change of 11%, against a bar of 3.5% and 22% for predicting no change", "least_change_taken_as_resolved": "13%"}, "mean bond length": {"bar": "missed, with an error in a change of 2.7% among films, against a bar of 2% and 22% for predicting no change", "least_change_taken_as_resolved": "4%"}, "mean coordination number": {"bar": "missed, with an error in a change of 13% (15% among films), against a bar of 10% and 69% for predicting no change", "least_change_taken_as_resolved": "17%"}}, "failed": {"Tauc gap, between like materials": "an error in a change of 29%, against a bar of 9% and 24% for predicting no change"}}, "atoms_in_the_cell": {"Sb": 42, "Te": 58}, "density_g_per_cm3": 5.896, "youngs_modulus_gpa": 22.023, "mean_coordination": 2.62, "mean_bond_length_angstrom": 2.907, "formation_energy_ev_per_atom": -0.01, "refractive_index": 5.076, "tauc_gap_ev": 0.742, "bulk_modulus_gpa": 19.136, "shear_modulus_gpa": 8.417, "hse06_gap_between_levels_at_gamma_ev": 0.852, "failures": ["It gave no response to a field. The electrons didn't reach self-consistency."], "structure_from_the_learned_potential": {"cubic_cell_side_angstrom": 15.007, "positions_angstrom": {"Sb": [[1.85, 3.868, 12.363], [8.678, 10.015, 4.501], [2.305, 11.088, 5.636], [1.746, 14.667, 7.925], [14.89, 14.579, 4.124], [6.728, 4.643, 2.291], [5.736, 3.974, 5.885], [7.022, 5.078, 13.008], [2.122, 0.55, 0.959], [10.936, 7.33, 8.743], [5.84, 8.749, 13.364], [9.48, 6.439, 6.391], [4.764, 1.274, 12.741], [7.246, 0.037, 8.662], [0.532, 10.849, 1.821], [9.211, 6.957, 14.794], [2.178, 7.081, 6.193], [5.495, 11.712, 2.154], [13.672, 7.197, 11.005], [10.614, 1.389, 9.335], [13.203, 10.943, 13.063], [10.771, 9.409, 0.137], [13.953, 4.772, 7.926], [13.724, 6.016, 13.676], [12.537, 10.835, 4.896], [3.912, 7.629, 3.834], [10.016, 12.921, 7.172], [0.599, 4.28, 1.863], [14.891, 10.783, 9.294], [6.093, 6.498, 9.331], [10.326, 3.186, 0.176], [4.148, 14.821, 4.992], [7.877, 10.135, 9.71], [12.756, 14.669, 7.734], [13.065, 6.188, 4.313], [8.259, 0.272, 12.399], [3.09, 11.931, 13.356], [4.481, 14.106, 14.659], [14.783, 14.475, 11.524], [4.43, 1.37, 2.518], [7.415, 0.375, 1.955], [11.979, 14.519, 14.924]], "Te": [[2.483, 12.948, 2.961], [11.064, 1.374, 12.947], [9.525, 5.586, 2.19], [0.581, 12.886, 14.282], [7.255, 12.366, 7.411], [1.687, 1.377, 5.541], [7.983, 4.594, 7.922], [1.722, 12.745, 10.322], [14.233, 3.23, 13.135], [14.461, 1.375, 9.237], [0.415, 4.6, 4.657], [10.169, 12.501, 4.3], [3.92, 12.813, 7.319], [4.896, 10.148, 4.686], [5.777, 14.011, 10.984], [13.249, 12.343, 2.448], [4.137, 8.24, 11.154], [5.255, 6.356, 14.827], [14.834, 12.774, 6.753], [10.705, 5.268, 13.126], [13.41, 7.519, 7.253], [7.447, 2.682, 14.684], [14.526, 1.333, 1.877], [9.395, 1.121, 6.796], [10.549, 12.392, 13.91], [1.638, 6.645, 13.755], [8.115, 7.555, 11.2], [11.811, 4.676, 9.745], [7.873, 2.602, 3.94], [3.719, 5.165, 7.649], [11.082, 9.168, 12.248], [6.518, 6.638, 4.479], [2.433, 1.223, 11.133], [3.259, 3.006, 14.752], [7.057, 13.021, 14.814], [11.062, 8.729, 3.594], [7.698, 9.852, 1.88], [9.662, 13.834, 10.3], [10.406, 0.577, 2.035], [4.966, 1.449, 7.327], [5.277, 10.856, 10.831], [3.861, 3.944, 3.459], [2.65, 9.324, 7.908], [8.173, 2.483, 10.591], [11.167, 10.312, 7.735], [0.879, 5.772, 9.859], [12.858, 12.512, 10.468], [12.573, 0.875, 5.221], [0.322, 9.123, 4.175], [6.876, 13.565, 4.135], [12.835, 4.862, 1.669], [0.423, 9.373, 11.775], [13.562, 8.916, 0.326], [3.815, 9.899, 0.236], [1.405, 7.055, 1.457], [5.044, 4.236, 11.182], [11.326, 4.387, 5.615], [6.929, 8.674, 7.543]]}}, "structure_relaxed_by_dft": {"cubic_cell_side_angstrom": 15.219, "positions_angstrom": {"Sb": [[1.906, 4.107, 12.436], [8.807, 10.381, 4.405], [2.311, 11.314, 5.662], [1.693, 14.878, 7.847], [0.008, 14.714, 3.936], [6.352, 4.467, 2.443], [5.618, 4.094, 6.099], [7.292, 4.953, 12.978], [1.375, 0.776, 14.89], [11.025, 7.494, 8.726], [6.153, 8.759, 13.416], [9.585, 6.5, 6.396], [4.807, 1.577, 12.648], [7.734, 0.14, 8.974], [0.524, 10.779, 1.772], [9.353, 7.318, 0.064], [1.992, 7.303, 6.647], [5.523, 11.717, 2.125], [13.753, 7.342, 11.372], [11.134, 1.853, 10.082], [13.341, 11.098, 13.195], [11.226, 9.53, 0.443], [14.007, 4.786, 8.228], [13.937, 6.05, 14.046], [12.9, 10.858, 4.853], [3.67, 7.503, 4.207], [10.308, 12.761, 7.329], [0.949, 4.32, 2.247], [15.167, 11.002, 9.344], [6.22, 6.642, 9.438], [10.189, 3.383, 0.44], [4.422, 0.278, 5.144], [7.939, 10.373, 9.776], [12.639, 15.098, 7.319], [13.356, 6.395, 4.299], [8.867, 0.028, 12.83], [2.988, 11.795, 13.53], [4.413, 14.208, 14.328], [15.045, 14.718, 11.499], [3.475, 0.147, 1.565], [7.283, 0.351, 2.111], [11.889, 14.65, 0.238]], "Te": [[2.658, 13.003, 2.896], [11.397, 1.477, 13.462], [9.386, 5.663, 2.294], [0.555, 12.857, 14.584], [7.52, 12.445, 7.57], [1.649, 1.349, 5.487], [8.122, 4.741, 8.108], [1.787, 12.973, 10.388], [14.538, 3.305, 13.247], [14.441, 1.294, 9.187], [0.553, 4.98, 5.005], [10.509, 12.721, 4.446], [4.047, 13.335, 7.032], [4.786, 10.058, 4.682], [6.118, 14.368, 11.104], [13.443, 12.312, 2.411], [4.288, 8.611, 11.296], [5.543, 6.341, 14.754], [15.04, 12.951, 6.783], [10.717, 5.388, 13.638], [13.604, 7.544, 7.475], [7.479, 2.618, 14.849], [14.725, 1.336, 1.712], [10.334, 1.67, 7.358], [10.429, 12.757, 14.081], [1.519, 6.765, 13.95], [8.19, 7.61, 11.371], [11.866, 4.859, 10.083], [7.737, 2.564, 4.09], [3.619, 5.301, 7.869], [11.229, 9.238, 12.675], [6.396, 6.723, 4.296], [2.445, 1.424, 11.067], [3.295, 3.038, 14.89], [6.884, 13.163, 15.039], [11.148, 8.795, 3.79], [7.984, 10.141, 1.771], [9.999, 14.181, 10.373], [10.168, 0.541, 2.225], [4.996, 1.67, 7.568], [5.419, 11.233, 10.962], [3.91, 3.461, 3.755], [2.683, 9.819, 8.089], [8.465, 2.39, 10.914], [11.619, 10.379, 7.93], [0.731, 5.892, 10.114], [13.084, 12.67, 10.743], [13.025, 1.097, 4.863], [0.338, 9.281, 4.336], [6.97, 13.685, 4.252], [13.302, 4.702, 1.948], [0.312, 9.572, 11.928], [13.961, 8.78, 0.461], [3.941, 9.927, 0.237], [2.096, 6.883, 1.478], [5.196, 4.113, 11.187], [11.591, 4.59, 5.675], [6.854, 8.833, 7.715]]}}, "run_times": ["melt and quench on a learned NEP in LAMMPS, and an anneal on PET-MAD-S 1.6, 6 runs (100 atoms): 1,102 to 1,599 s each on 4 vCPUs (AMD EPYC).", "r²SCAN+rVV10 relaxation in VASP, 6 runs (100 atoms): 582 to 2,059 s each on 16 vCPUs (AMD EPYC, Intel Xeon).", "r²SCAN response to a field in VASP, with no result, 3 runs: 116 to 14,755 s each on 16 vCPUs (AMD EPYC).", "r²SCAN+rVV10 elastic constants in VASP, 6 runs (100 atoms): 936 to 1,760 s each on 16 vCPUs (AMD EPYC, Intel Xeon).", "HSE06 levels in VASP, 4 runs (100 atoms): 153 to 319 s each on 16 vCPUs (AMD EPYC).", "r²SCAN optical spectrum in VASP, 4 runs (100 atoms): 553 to 1,247 s each on 16 vCPUs (AMD EPYC).", "r²SCAN response to a field in VASP (100 atoms): 6,305 s on 16 vCPUs (AMD EPYC)."]}